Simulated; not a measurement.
{"formula": "GaTe", "space_group": "C2/m", "property": "an insulator's quasiparticle gap, as photoemission measures it", "method": {"name": "G₀W₀, starting from the crystal as relaxed in r²SCAN+rVV10", "program": "dft", "settings": {"start": "HSE06"}, "as_run": ["G₀W₀ from HSE06, by the DFT code, on the structure that r²SCAN+rVV10 relaxed in the DFT code, with the screening's full dependence on frequency and without spin–orbit coupling or phonons."], "by_quantity": ["band gap, least direct gap: G₀W₀ from HSE06"], "in_general": "One step of many-body perturbation theory corrects a starting functional's band edges for screened exchange and correlation. Excitons, phonons and spin–orbit coupling, which usually lower absorption edges, are left out. Started from r²SCAN it averaged 0.1 eV above 24 simple solids' measured gaps, and started from HSE06 0.3, scattering by 0.2. From r²SCAN, shallow filled d levels left gaps too narrow, by 1.4 eV in CuCl and 0.5 in ZnO, probably partly because our basis is incomplete. The DFT code calculates the quasiparticle levels. Our own scripts extrapolate them in plane waves and k-points, interpolate the corrections onto the crystal's denser bands, and for heavy atoms may estimate spin–orbit coupling from its effect in r²SCAN."}, "notes": ["G₀W₀ from HSE06, by the DFT code, on the structure that r²SCAN+rVV10 relaxed in the DFT code, with the screening's full dependence on frequency and without spin–orbit coupling or phonons."], "caution": "Some of these results are doubtful; see the notes after them.", "values": {"band_gap_by_G₀W₀_from_HSE06_in_eV": 2.05, "least_direct_gap_by_G₀W₀_from_HSE06_in_eV": 2.07, "excess_of_the_least_direct_gap_over_the_band_gap_by_G₀W₀_from_HSE06_in_eV": 0.02}, "structure": {"cell": {"a": 17.595, "b": 4.084, "c": 10.542, "beta": 105.27}, "sites": [["Ga", "4i", 0.0629, 0, 0.0825], ["Ga", "4i", 0.2604, 0, 0.6987], ["Ga", "4i", 0.3623, 0, 0.5829], ["Te", "4i", 0.0409, 0, 0.3254], ["Te", "4i", 0.3395, 0, 0.3248], ["Te", "4i", 0.345, 0, 0.9481]], "relaxed_in": "r²SCAN+rVV10", "starting_structure": "a measured one from the Crystallography Open Database"}, "notes_on_the_results": {"notes": ["Band gap by G₀W₀: 2.05 eV, indirect, from the zone-boundary point k = (1, 0, −0.5) to a point near k = (0.96, 0, −0.34). At their nearest, the two edges' k-points lie 0.10 Å⁻¹ apart. The least direct gap is 2.07 eV, at a point near k = (1, 0, −0.39). Here k is in the reciprocal axes of the conventional cell.", "In HSE06, G₀W₀'s two edge states lie 1.67 eV apart. With bare exact exchange in place of HSE06's exchange and correlation they would lie 6.3 eV apart, so screening takes back 4.2 eV. The quasiparticles' weights Z are 0.79 at the top and 0.80 at the bottom.", "Convergence: 15 k-points, with the screening and the empty bands cut off at 100 eV, give an unconverged 2.03 eV. Extrapolating the mesh, from 10 and 15 points, changes that by +0.04 eV. Extrapolating the basis, by runs with harder PAW files and cutoffs of up to 260 eV on a coarser mesh, from r²SCAN, and by a remainder that is fitted to higher cutoffs in small cells, changes it by −0.03 eV. An edge lies between the mesh's points, where the correction is interpolated. The numerical error is about ±0.08 eV, mostly from the basis.", "Spin–orbit coupling narrows r²SCAN's gap by 0.05 eV."], "on_the_method": {"caveats": ["An edge lies between the mesh's points, where the correction is interpolated. The numerical error is about ±0.08 eV, mostly from the basis."], "uncertainty_of_the_calculation": {"band gap": "0.08 eV"}}}, "run_times": {"this_calculation": ["G₀W₀@HSE06 quasiparticle energies with their ground state, 2 runs (12 atoms, 917 bands, 100 eV screening cutoff): 12 min (15 k-points) and 18 min (10 k-points) on 16 vCPUs (Intel Xeon).", "G₀W₀@r²SCAN quasiparticle energies with their ground state (12 atoms, 3 k-points, 917 bands, 100 eV screening cutoff): 2.6 min on 4 vCPUs (Intel Xeon).", "G₀W₀@r²SCAN quasiparticle energies with their ground state, 2 runs (12 atoms, 3 k-points): 65 s (1,004 bands, 105 eV screening cutoff) and 5.7 min (1,870 bands, 165 eV screening cutoff) on 16 vCPUs (Intel Xeon).", "G₀W₀@r²SCAN quasiparticle energies with their ground state (12 atoms, 3 k-points, 3,590 bands, 260 eV screening cutoff): 7.0 min on 60 vCPUs (AMD EPYC).", "r²SCAN+rVV10 single point with band energies (12 atoms, 36 k-points, bands at 8 k-points): 37 s on 4 vCPUs (Intel Xeon).", "r²SCAN single point, 2 runs (12 atoms): 17 s (36 k-points) and 28 s (120 k-points) on 4 vCPUs (Intel Xeon).", "r²SCAN single point with band energies (12 atoms, 36 k-points, bands at 63 k-points): 13 s on 16 vCPUs (Intel Xeon).", "r²SCAN single point with band energies, 4 runs (12 atoms, 36 k-points): from 15 s (bands at 3 k-points) to 25 s (bands at 22 k-points) on 4 vCPUs (Intel Xeon), summing to 85 s.", "r²SCAN+SOC single point with band energies (12 atoms, 36 k-points, with a search for the band edges over many further k-points): 9.1 min on 16 vCPUs (AMD EPYC).", "Together these used 20 vCPU-hours."]}}